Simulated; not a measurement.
{"formula": "SrNiRhSb2", "space_group": "P4/nmm", "property": "relaxed structure and formation energy", "method": {"name": "r²SCAN", "program": "dft", "known_error": "On compounds other than oxides and halides in our tests, it missed measured formation enthalpies by 0.06 eV per atom and volumes by 1.6% on average. Its competing phases and elements may have used any of our builds. Put on one zero, their energies agreed within 0.13 meV per atom in nine of ten, but about one magnetic run in fifty ended in another state."}, "notes": ["A learned potential took the relaxation's first steps, and DFT finished it. No distortion of lower symmetry was looked for, except any that an order of spins or orbitals brings, so the crystal may be unstable against one.", "The values with spin–orbit coupling rest on a further run, with no atom moved. All the others leave it out.", "The hull is built from a list of measured and predicted phases of these elements, in the same method. Most of those were relaxed by a learned potential and then loosely by DFT, which in a few left the potential's cell as it was.", "In our tests the cohesive energies of 22 transition metals missed by 0.4 eV per atom on average, and a compound carries its elements' errors in proportion.", "The states at the Fermi level are averaged over about 0.1 eV.", "A label such as Sb1 counts that element's sites, in the structure's order."], "values": {"formation_energy_eV_per_atom": -0.666, "energy_above_hull_meV_per_atom": 21, "cohesive_energy_eV_per_atom": 4.06, "band_gap_eV": 0.0, "states_at_fermi_level_per_eV_per_atom": 0.54, "unenhanced_sommerfeld_coefficient_mJ_per_K2_per_mol_of_atoms": 1.26, "density_g_per_cm3": 7.59, "volume_Å3_per_atom": 21.57, "magnetic_order": "none", "formation_energy_with_spin_orbit_eV_per_atom": -0.662, "band_gap_with_spin_orbit_eV": 0.0, "states_at_fermi_level_with_spin_orbit_per_eV_per_atom": 0.54, "dimensions_of_bonding": 3, "is_polar": false, "nearest_neighbours_Å": {"Ni–Sb": 2.59, "Rh–Sb": 2.62, "Sr–Ni": 3.38}, "neighbours": {"Sr": "4 Ni at 3.38 Å, 9 Sb (4 at 3.47, 4 at 3.52 and 1 at 3.71 Å) and 4 Rh at 3.51 Å", "Ni": "4 Sb at 2.59 Å, 4 Ni at 3.23 Å and 4 Sr at 3.38 Å", "Rh": "5 Sb (4 at 2.62 and 1 at 2.67 Å) and 4 Sr at 3.51 Å", "Sb1": "4 Rh at 2.62 Å, 4 Sb at 3.23 Å and 4 Sr at 3.52 Å", "Sb2": "4 Ni at 2.59 Å, 1 Rh at 2.67 Å and 5 Sr (4 at 3.47 and 1 at 3.71 Å)"}, "lowest_mixture_of_other_formulas": [{"formula": "RhSb", "space_group": "Pnma", "share_of_atoms": 0.4, "formation_energy_eV_per_atom": -0.524, "structure_is_from": "the Materials Project"}, {"formula": "Sr5Sb4", "space_group": "Cmce", "share_of_atoms": 0.36, "formation_energy_eV_per_atom": -1.251, "structure_is_by_analogy": true}, {"formula": "Ni", "share_of_atoms": 0.16}, {"formula": "NiSb", "space_group": "P6_3/mmc", "share_of_atoms": 0.08, "formation_energy_eV_per_atom": -0.255, "structure_is_from": "the Materials Project"}], "energy_above_that_mixture_meV_per_atom": 14}, "structure": {"origin_choice": 2, "cell": {"a": 4.566, "c": 10.343}, "sites": [["Sr", "2c", 0.25, 0.25, 0.2413], ["Ni", "2a", 0.75, 0.25, 0], ["Rh", "2c", 0.25, 0.25, 0.625], ["Sb", "2b", 0.75, 0.25, 0.5], ["Sb", "2c", 0.25, 0.25, 0.8827]], "relaxed_in": "r²SCAN", "before_relaxation": {"source": "a calculated one from the Open Quantum Materials Database", "space_group": "P4/nmm", "origin_choice": 2, "cell": {"a": 4.589, "c": 10.394}, "sites": [["Sr", "2c", 0.25, 0.25, 0.242], ["Ni", "2a", 0.75, 0.25, 0], ["Rh", "2c", 0.25, 0.25, 0.627], ["Sb", "2b", 0.75, 0.25, 0.5], ["Sb", "2c", 0.25, 0.25, 0.8829]]}}, "notes_on_the_results": {"notes": ["The formation energy is relative to fcc Sr (ferromagnetic in r²SCAN, unlike the real metal; the moments lower that metal by about 8 meV per Sr atom), ferromagnetic fcc Ni, fcc Rh and rhombohedral Sb.", "The crystal lies 21 meV per atom above another structure of this formula, one from OQMD in space group P4/nmm too but with its atoms arranged differently. That structure has a formation energy of −0.687 eV per atom and 21.2 Å³ per atom, and is listed with 10 atoms in its primitive cell. On its own mesh of k-points, that structure's gap is zero in r²SCAN (a full calculation may find another magnetic order, and a gap that differs by about 1 eV).", "No lower state came from starting with parallel or opposed spins."]}, "run_times": {"relaxation_and_ground_state": ["The learned potential PET-OMat, first guess at the structure, which DFT may not use (10 atoms): 6 s on 4 vCPUs (AMD EPYC).", "r²SCAN single point, 8 runs: from 13 s (10 atoms, 144 k-points, light settings) to 49 s (20 atoms, 72 k-points, spin-polarised, light settings) on 4 vCPUs (Intel Xeon), summing to 3.4 min.", "r²SCAN single point, 2 runs (20 atoms, 72 k-points, spin-polarised, light settings): 15 to 39 s each on 16 vCPUs.", "r²SCAN relaxation, 2 runs (10 atoms, 4 steps): 8 s (192 k-points) and 14 s (432 k-points) on 16 vCPUs.", "r²SCAN single point with band energies (10 atoms, 196 k-points, bands at 121 k-points): 8 s on 16 vCPUs (AMD EPYC).", "r²SCAN single point with density of states (10 atoms, 147 k-points, 1,176-point k-mesh for the density of states): 5 s on 16 vCPUs (Intel Xeon).", "r²SCAN+SOC single point with density of states (10 atoms, 147 k-points, 1,176-point k-mesh for the density of states): 29 s on 16 vCPUs (AMD EPYC).", "Together these used 45 vCPU-minutes."]}}